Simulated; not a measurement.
{"formula": "Ba3AgZn2", "space_group": "P4/mmm", "property": "relaxed structure and formation energy", "method": {"name": "r²SCAN", "program": "dft", "known_error": "On alloys and other crystals with few anions or none in our tests, it missed measured formation enthalpies by 0.05 eV per atom and volumes by 1.5% on average. Its competing phases and elements may have used any of our builds. Put on one zero, their energies agreed within 0.13 meV per atom in nine of ten, but about one magnetic run in fifty ended in another state."}, "notes": ["A learned potential took the relaxation's first steps, and DFT finished it. No distortion of lower symmetry was looked for, except any that an order of spins or orbitals brings, so the crystal may be unstable against one.", "The hull is built from a list of measured and predicted phases of these elements, in the same method. Most of those were relaxed by a learned potential and then loosely by DFT, which in a few left the potential's cell as it was.", "In our tests the cohesive energies of 22 transition metals missed by 0.4 eV per atom on average, and a compound carries its elements' errors in proportion.", "The states at the Fermi level are averaged over about 0.1 eV.", "A label such as Ba1 counts that element's sites, in the structure's order.", "The formation energy is relative to bcc Ba, fcc Ag and hcp Zn.", "Our list of phases has no other structure of this formula, so none was compared."], "values": {"formation_energy_eV_per_atom": -0.178, "energy_above_hull_meV_per_atom": 37, "cohesive_energy_eV_per_atom": 2.17, "band_gap_eV": 0.0, "states_at_fermi_level_per_eV_per_atom": 1.02, "unenhanced_sommerfeld_coefficient_mJ_per_K2_per_mol_of_atoms": 2.4, "density_g_per_cm3": 5.29, "volume_Å3_per_atom": 34.06, "magnetic_order": "none", "dimensions_of_bonding": 3, "is_polar": false, "nearest_neighbours_Å": {"Ba–Zn": 3.53, "Ba–Ag": 3.55}, "neighbours": {"Ba1": "8 Zn at 3.53 Å and 6 Ba at 4.07 Å", "Ba2": "4 Zn at 3.53 Å, 4 Ag at 3.55 Å and 6 Ba (5 at 4.07 and 1 at 4.16 Å)", "Ag": "8 Ba at 3.55 Å", "Zn": "8 Ba at 3.53 Å [cube]"}, "lowest_mixture_of_other_formulas": [{"formula": "Ba2Zn3", "space_group": "Immm", "share_of_atoms": 0.417, "formation_energy_eV_per_atom": -0.215, "structure_is_from": "Alexandria"}, {"formula": "BaAg", "space_group": "Pnma", "share_of_atoms": 0.333, "formation_energy_eV_per_atom": -0.267, "structure_is_from": "the Materials Project"}, {"formula": "Ba2Zn", "space_group": "I4/mmm", "share_of_atoms": 0.25, "formation_energy_eV_per_atom": -0.149, "structure_is_from": "the Materials Project"}], "energy_above_that_mixture_meV_per_atom": 37}, "structure": {"cell": {"a": 4.074, "c": 12.311}, "sites": [["Ba", "1a", 0, 0, 0], ["Ba", "2g", 0, 0, 0.3309], ["Ag", "1d", 0.5, 0.5, 0.5], ["Zn", "2h", 0.5, 0.5, 0.1653]], "relaxed_in": "r²SCAN", "before_relaxation": {"source": "a calculated one from the Alexandria database", "space_group": "P4/mmm", "cell": {"a": 4.093, "c": 12.46}, "sites": [["Ba", "1a", 0, 0, 0], ["Ba", "2g", 0, 0, 0.3319], ["Ag", "1d", 0.5, 0.5, 0.5], ["Zn", "2h", 0.5, 0.5, 0.1658]]}}, "notes_on_the_results": {"notes": ["No lower state came from starting with parallel or opposed spins."]}, "run_times": {"relaxation_and_ground_state": ["The learned potential PET-MAD, first guess at the structure, which DFT may not use (6 atoms): 13 s on 4 vCPUs (AMD EPYC).", "r²SCAN single point, 11 runs: from 9 s (6 atoms, 144 k-points, light settings) to 68 s (12 atoms, 72 k-points, spin-polarised, light settings) on 4 vCPUs (AMD EPYC), summing to 4.8 min.", "r²SCAN relaxation (6 atoms, 243 k-points, 4 steps): 16 s on 4 vCPUs (AMD EPYC).", "r²SCAN single point with band energies (6 atoms, 256 k-points, bands at 130 k-points): 19 s on 4 vCPUs (AMD EPYC).", "Together these used 22 vCPU-minutes."]}}